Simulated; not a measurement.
{"formula": "Ba2Ag4ZnGa3", "space_group": "P-4m2", "property": "plasma frequency and Fermi velocity", "method": {"name": "r²SCAN", "program": "The DFT code and BoltzTraP2 26.3.1", "known_error": "In our tests on 28 metals, its plasma frequencies missed the measured ones by 13% in the median and were mostly too high, most of all in the magnets Fe and FeSn, at 1.7 and 2.6 times the measured."}, "notes": ["BoltzTraP2 interpolated the bands from 1470 irreducible k-points. The sums over the Fermi surface are at 300 K, without spin–orbit coupling. The plasma frequency is Drude's, unscreened. All electrons are taken to have one mean free path λ, which isn't calculated. Correlations that make electrons heavier are left out."], "values": {"plasma_frequency_eV": 4.13, "rms_fermi_velocity_1e5_m_per_s": 4.67, "resistivity_times_mean_free_path_1e-16_ohm_m2": 15.6, "lowest_plasma_frequency_eV": 3.74, "highest_plasma_frequency_eV": 4.31, "resistivity_times_mean_free_path_along_best_axis_1e-16_ohm_m2": 13.6, "resistivity_times_mean_free_path_along_worst_axis_1e-16_ohm_m2": 21.9}, "structure": {"cell": {"a": 4.746, "c": 10.386}, "sites": [["Ba", "2g", 0, 0.5, 0.2532], ["Ag", "1a", 0, 0, 0], ["Ag", "1b", 0.5, 0.5, 0], ["Ag", "2g", 0, 0.5, 0.6232], ["Zn", "1c", 0.5, 0.5, 0.5], ["Ga", "1d", 0, 0, 0.5], ["Ga", "2g", 0, 0.5, 0.8824]], "relaxed_in": "r²SCAN", "starting_structure": "a calculated one from the Alexandria database"}, "ground_state": {"method": "r²SCAN", "program": "dft", "energy_above_hull_meV_per_atom": 59, "magnetic_order": "none"}, "notes_on_the_results": {"notes": ["The plasma frequency is 4.31 eV in the ab plane and 3.74 along c, with a root mean square of 4.13. On their own k-mesh, these sums have 0.70 states per eV and atom at the Fermi level.", "The resistivity times λ is 13.6 × 10⁻¹⁶ Ω m² in the ab plane and 21.9 along c, with a harmonic mean of 15.6."]}, "run_times": {"this_property": ["r²SCAN single point with band energies (10 atoms, 196 k-points, bands at 40 k-points): 32 s on 4 vCPUs (AMD EPYC).", "r²SCAN single point with band energies, 9 runs (10 atoms, 196 k-points): from 18 s (bands at 105 k-points) to 42 s (bands at 735 k-points) on 16 vCPUs, summing to 5.2 min.", "BoltzTraP2, band interpolation and Boltzmann transport, 5 runs (10 atoms, 8 bands): from 7 s (40 irreducible k-points) to 33 s (1,470 irreducible k-points) on 4 vCPUs (AMD EPYC), summing to 71 s.", "Together these used 91 vCPU-minutes."]}}